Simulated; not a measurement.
{"formula": "Ti6VGa", "space_group": "Amm2", "property": "orbital make-up of the electronic states", "method": {"name": "r²SCAN, with Löwdin's projections of the states", "program": "our DFT code", "known_error": "In our tests on 61 crystals, our DFT code and VASP agreed within 0.05 eV on a centre and 1 point on a share nine times in ten, but another choice of orbitals often changes a share by 10 to 60% of itself, and typically moves a centre by 0.1 eV, or by 0.3 for an early metal's d and 0.7 for a metal's p."}, "notes": ["Our DFT code projects the states on free atoms' orbitals, made orthogonal by Löwdin's method, and our own script averages over energy, so counts and shares are approximate.", "A shell's centre is the mean energy of the middle 80% of its filled states, over all its element's atoms, and its marks are the means around their 10% and 90% points. Its count includes its share of the bonds, so a formally empty shell has one too.", "Energies are from the Fermi level, and states are counted down to −17 eV. A shell may have gaps between its marks, so its centre is a mean and needn't be a level. Weight in a distant band can pull a mark far out, and the centre too.", "Densities of states are of both spins, and are converged to about 5%, except beside narrow peaks and in dips. Those at the Fermi level are averaged over about 0.1 eV, so beside a steep edge they take in its tail.", "The rest of the states lies in shells that aren't named, such as most elements' outer s, or in no orbital, as between the atoms. Most metals' empty p shells aren't projected on, so their neighbours' counts and shares take in part of that weight.", "The remaining notes are on the crystal's structure and ground state.", "r²SCAN can give a metal moments that are too large, or that the real one lacks, and can choose the wrong order."], "caution": "The crystal's structure or ground state is in some doubt; see the notes after the results.", "structure": {"cell": {"a": 4.558, "b": 6.411, "c": 9.198}, "sites": [["Ti", "2a", 0, 0, 0], ["Ti", "2b", 0.5, 0, 0.253], ["Ti", "4d", 0, 0.2492, 0.7465], ["Ti", "4e", 0.5, 0.2378, 0.5072], ["V", "2a", 0, 0, 0.4921], ["Ga", "2b", 0.5, 0, 0.7642]], "relaxed_in": "r²SCAN", "starting_structure": "a calculated one from the Alexandria database"}, "values": {"filled_shells": {"Ti 3d": {"electrons_per_atom": 2.9, "centre_eV": -1.24, "lower_mark_eV": -2.7, "upper_mark_eV": -0.3}, "V 3d": {"electrons_per_atom": 3.8, "centre_eV": -1.54, "lower_mark_eV": -2.5, "upper_mark_eV": -0.7}, "Ga 4s": {"electrons_per_atom": 1.2, "centre_eV": -6.86, "lower_mark_eV": -7.7, "upper_mark_eV": -3.9}, "Ga 4p": {"electrons_per_atom": 2.9, "centre_eV": -2.47, "lower_mark_eV": -4.3, "upper_mark_eV": -0.7}}, "states_at_the_fermi_level_per_eV_per_atom": 0.8, "mean_states_per_eV_per_atom_in_ranges_from_the_fermi_level": {"−1.5 to 0 eV": 1.31, "−0.3 to 0 eV": 0.92, "0 to 0.3 eV": 0.87, "0 to 1.5 eV": 1.08}, "shares_at_the_fermi_level_percent": {"Ti 3d": 76, "V 3d": 6, "Ga 4p": 4, "the rest": 14}, "states_at_the_fermi_level_per_eV_per_atom_of_its_element": {"Ti 3d": 0.81, "V 3d": 0.38, "Ga 4s": 0.018, "Ga 4p": 0.24}}, "ground_state": {"method": "r²SCAN", "program": "our DFT code", "energy_above_hull_meV_per_atom": 45, "magnetic_order": "antiferromagnetic"}, "notes_on_the_results": {"notes": ["Within 1.5 eV of the Fermi level the density of states, per eV and atom and averaged over about 0.1 eV, is highest (1.76) at −0.80 eV. It stays above half of that from −2.28 to −0.12 eV, which reaches beyond those 1.5 eV. Within 1.5 eV of the Fermi level it is lowest (0.80) at the Fermi level.", "The remaining notes are on the crystal's structure and ground state.", "The crystal's relaxation began in space group P-6m2 with 8 atoms in the primitive cell, and didn't keep that symmetry.", "Against the structure on which the magnetic orders were first compared, the lowest one's relaxation strains the crystal by up to 10.3% and shifts atoms by up to 0.44 Å."]}, "run_times": {"this_property": ["Our DFT code, r²SCAN single point with density of states (16 atoms, 192 k-points, 1,050-point k-mesh for the density of states, spin-polarised): 1.8 min on 16 vCPUs (AMD EPYC)."]}}